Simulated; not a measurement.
{"formula": "Sr2FeAuO6", "space_group": "C2/m", "property": "Bader charges", "method": {"name": "r²SCAN+U (U = 2.5 eV on Fe), with Bader's analysis of the density", "program": "our DFT code", "known_error": "In our tests on over 100 crystals, our DFT code's and VASP's mean charges of an element differed by 0.01 e in the median, and by about 0.3 e at most, in perchlorates, where our DFT code's match a calculation with all the electrons."}, "notes": ["A Bader charge is not an oxidation state: in a salt it's usually smaller, and in an alloy it also counts how the atoms share the space.", "Our own script averages the atoms' charges, and gives any maximum of the density on a bond between two like atoms of a non-metal or metalloid to those atoms.", "The values leave out spin–orbit coupling.", "The remaining notes are on the crystal's structure and ground state.", "In our tests on oxides, the gap in r²SCAN with a U missed measured ones by 0.5 eV on average, and was about as often too wide as too narrow.", "r²SCAN+U can choose the wrong magnetic order, or give one to a crystal that really has none."], "structure": {"cell": {"a": 9.668, "b": 5.559, "c": 5.653, "beta": 125.79}, "sites": [["Sr", "4i", 0.2501, 0, 0.7536], ["Fe", "2a", 0, 0, 0], ["Au", "2d", 0, 0.5, 0.5], ["O", "4i", 0.2474, 0, 0.3094], ["O", "8j", 0.0341, 0.2484, 0.7862]], "relaxed_in": "r²SCAN+U (U = 2.5 eV on Fe)", "starting_structure": "a calculated one from the Alexandria database"}, "values": {"mean_charges_e": {"Sr": 1.63, "Fe": 1.94, "Au": 1.64, "O": -1.14}, "mean_basin_volumes_Å3": {"Sr": 15.5, "Fe": 7.2, "Au": 11.8, "O": 12.2}}, "ground_state": {"method": "r²SCAN+U", "program": "our DFT code", "energy_above_hull_meV_per_atom": 73, "magnetic_order": "antiferromagnetic"}, "notes_on_the_results": {"notes": ["The remaining notes are on the crystal's structure and ground state.", "The crystal's relaxation began in space group R-3 with 10 atoms in the primitive cell, and didn't keep that symmetry."]}, "run_times": {"this_property": ["Our DFT code, r²SCAN+U single point with Bader charges (20 atoms, 168 k-points, spin-polarised): 56 s on 16 vCPUs (AMD EPYC)."]}}